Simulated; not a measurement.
{"formula": "Sr3Ge2Si2", "space_group": "Immm", "property": "relaxed structure and formation energy", "method": {"name": "r²SCAN", "program": "dft", "known_error": "On alloys and other crystals with few anions or none in our tests, it missed measured formation enthalpies by 0.05 eV per atom and volumes by 1.5% on average. Its competing phases and elements may have used any of our builds. Put on one zero, their energies agreed within 0.13 meV per atom in nine of ten, but about one magnetic run in fifty ended in another state."}, "notes": ["A learned potential took the relaxation's first steps, and DFT finished it. No distortion of lower symmetry was looked for, except any that an order of spins or orbitals brings, so the crystal may be unstable against one.", "The hull is built from a list of measured and predicted phases of these elements, in the same method. Most of those were relaxed by a learned potential and then loosely by DFT, which in a few left the potential's cell as it was.", "The states at the Fermi level are averaged over about 0.1 eV.", "A label such as Sr1 counts that element's sites, in the structure's order.", "The formation energy is relative to fcc Sr (ferromagnetic in r²SCAN, unlike the real metal; the moments lower that metal by about 8 meV per Sr atom), diamond Ge and diamond Si.", "Our list of phases has no other structure of this formula, so none was compared."], "structure": {"cell": {"a": 4.098, "b": 4.798, "c": 18.644}, "sites": [["Sr", "2a", 0, 0, 0], ["Sr", "4j", 0.5, 0, 0.1818], ["Ge", "4j", 0.5, 0, 0.3595], ["Si", "4i", 0, 0, 0.4353]], "relaxed_in": "r²SCAN", "before_relaxation": {"source": "a calculated one from the Open Quantum Materials Database", "space_group": "Immm", "cell": {"a": 4.123, "b": 4.782, "c": 18.765}, "sites": [["Sr", "2a", 0, 0, 0], ["Sr", "4j", 0.5, 0, 0.1824], ["Ge", "4j", 0.5, 0, 0.3596], ["Si", "4i", 0, 0, 0.4359]]}}, "values": {"formation_energy_eV_per_atom": -0.557, "energy_above_hull_meV_per_atom": 37, "cohesive_energy_eV_per_atom": 3.77, "band_gap_eV": 0.0, "states_at_fermi_level_per_eV_per_atom": 0.5, "unenhanced_sommerfeld_coefficient_mJ_per_K2_per_mol_of_atoms": 1.19, "density_g_per_cm3": 4.21, "volume_Å3_per_atom": 26.18, "magnetic_order": "none", "dimensions_of_bonding": 3, "is_polar": false, "nearest_neighbours_Å": {"Si–Si": 2.41, "Ge–Si": 2.49, "Sr–Si": 3.24}, "neighbours": {"Sr1": "8 Si at 3.38 Å, 4 Ge at 3.55 Å and 6 Sr (4 at 3.96 and 2 at 4.10 Å)", "Sr2": "2 Si at 3.24 Å, 5 Ge (4 at 3.25 and 1 at 3.31 Å) and 8 Sr (2 at 3.96, 4 at 4.05 and 2 at 4.10 Å)", "Ge": "2 Si at 2.49 Å (111° apart) and 7 Sr (4 at 3.25, 1 at 3.31 and 2 at 3.55 Å)", "Si": "1 Si at 2.41 Å, 2 Ge at 2.49 Å and 6 Sr (2 at 3.24 and 4 at 3.38 Å)"}, "lowest_mixture_of_other_formulas": [{"formula": "SrGe", "space_group": "Cmcm", "share_of_atoms": 0.571, "formation_energy_eV_per_atom": -0.721, "structure_is_from": "the Materials Project"}, {"formula": "SrSi2", "space_group": "P4_132", "share_of_atoms": 0.429, "formation_energy_eV_per_atom": -0.424, "structure_is_from": "the Materials Project"}], "energy_above_that_mixture_meV_per_atom": 37}, "notes_on_the_results": {"notes": ["The relaxed crystal is itself among the listed phases, one from OQMD.", "No lower state came from starting with parallel or opposed spins."]}, "run_times": {"relaxation_and_ground_state": ["The learned potential PET-MAD, first guess at the structure, which DFT may not use (7 atoms): 10 s on 4 vCPUs (Intel Xeon).", "r²SCAN single point, 9 runs (7 atoms): from 8 s (192 k-points, light settings) to 20 s (240 k-points, spin-polarised, light settings) on 4 vCPUs (AMD EPYC), summing to 1.8 min.", "r²SCAN single point, 4 runs (14 atoms, spin-polarised, light settings): from 10 s (100 k-points) to 14 s (96 k-points) on 16 vCPUs (AMD EPYC), summing to 47 s.", "r²SCAN relaxation (7 atoms, 200 k-points, 5 steps): 10 s on 16 vCPUs (AMD EPYC).", "r²SCAN single point with band energies (7 atoms, 336 k-points, bands at 239 k-points): 8 s on 16 vCPUs (AMD EPYC).", "Together these used 25 vCPU-minutes."]}}